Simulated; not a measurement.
{"formula": "PbFe3(P2O7)2", "space_group": "P2_1/c", "property": "magnetic ground state among collinear orders", "method": {"name": "r²SCAN+U (U = 2.5 eV on Fe)", "program": "dft", "known_error": "On oxides and halides with a U in our tests, it told rightly whether a magnet has a net moment or is an antiferromagnet in 158 of 184, missed measured ordered moments by 0.3 μB on average, and gave an order to 10 of 11 that really have none. Its competing phases and elements may have used any of our builds. Put on one zero, their energies agreed within 0.13 meV per atom in nine of ten, but about one magnetic run in fifty ended in another state."}, "notes": ["The moments are spins alone, and a site's is that within a sphere whose radius is about 0.4 of its atom's shortest bond.", "A label such as Fe1 counts that element's sites, in the structure's order.", "The values with spin–orbit coupling rest on a further run, with no atom moved and the spins started along c. All the others leave it out.", "In our tests on oxides, the gap in r²SCAN with a U missed measured ones by 0.5 eV on average, and was about as often too wide as too narrow.", "With spin–orbit coupling a gap in r²SCAN+U is usually too narrow, so it needn't be nearer the real one than the gap without."], "caution": "Some of these results are doubtful; see the notes after them.", "structure": {"cell": {"a": 7.586, "b": 7.781, "c": 9.628, "beta": 112.21}, "sites": [["Pb", "2a", 0, 0, 0], ["Fe", "2b", 0.5, 0, 0], ["Fe", "4e", 0.3113, 0.1232, 0.4714], ["P", "4e", 0.1037, 0.0535, 0.7024], ["P", "4e", 0.3885, 0.7043, 0.1939], ["O", "4e", 0.0966, 0.5119, 0.8071], ["O", "4e", 0.1193, 0.1756, 0.5858], ["O", "4e", 0.185, 0.631, 0.1802], ["O", "4e", 0.2261, 0.1126, 0.8632], ["O", "4e", 0.3448, 0.6251, 0.611], ["O", "4e", 0.4714, 0.5777, 0.1146], ["O", "4e", 0.5009, 0.7157, 0.3622]], "relaxed_in": "r²SCAN+U (U = 2.5 eV on Fe)", "starting_structure": "a calculated one from the Materials Project"}, "values": {"magnetic_order": "antiferromagnetic", "kind_of_order_is_decided_in_this_method": true, "net_moment_μB_per_formula_unit": 0.0, "site_moments_μB": {"Fe1": [3.5, -3.5], "Fe2": [3.48, -3.48], "O4": [0.03, -0.03], "O6": [0.04, -0.04], "O7": [0.04, -0.04]}, "with_spin_orbit": {"sizes_of_spin_moments_μB": {"Fe": 3.49}}, "without_it_on_the_same_k_points": {"sizes_of_spin_moments_μB": {"Fe": 3.49}}, "list_of_orders": [{"order": "the ground state's order (spins opposed in none of the Fe1–Fe2 pairs at 3.23 Å, all at 4.83 Å and none of the Fe2–Fe2 pairs at 5.32 Å)", "energy_meV_per_magnetic_atom": -2.3}, {"order": "spins opposed in none of the Fe1–Fe2 pairs at 3.23 Å, all at 4.83 Å and all of the Fe2–Fe2 pairs at 5.32 Å", "energy_meV_per_magnetic_atom": -1.9}, {"order": "spins opposed in none of the Fe1–Fe2 pairs at 3.23 Å, none at 4.83 Å and all of the Fe2–Fe2 pairs at 5.32 Å", "energy_meV_per_magnetic_atom": -1.2}, {"order": "parallel spins", "energy_meV_per_magnetic_atom": 0}, {"order": "spins opposed in all of the Fe1–Fe2 pairs at 3.23 Å, all at 4.83 Å and none of the Fe2–Fe2 pairs at 5.32 Å", "energy_meV_per_magnetic_atom": 0.9}]}, "ground_state": {"method": "r²SCAN+U", "program": "dft", "energy_above_hull_meV_per_atom": 0}, "notes_on_the_results": {"notes": ["By their coarse meshes of k-points, the list's energies can be several meV off.", "Spins are parallel out to 3.31 Å, and opposed in all of the Fe1–Fe2 pairs at 4.83 Å and in none at 5.03 Å. The spins form alternating (001) layers, 4.5 Å apart.", "This is the lowest state found from 19 collinear starts. The list's distances and energies, per Fe, are from rougher runs with fewer k-points, on the structure relaxed from parallel spins. With the full k-points, and relaxed only where that promised a gain, this state lies 2.3 meV per Fe below parallel spins. Relaxing this order promised next to no gain, so its structure is the one to which the parallel start relaxed. The list leaves out further states, from −0.7 up.", "The electrons with a U may settle in several states, and this is the lowest that a search found in this cell.", "The ground state's band edges weren't searched for again with spin–orbit coupling, so its gap with that may be too wide."]}}